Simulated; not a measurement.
{"formula": "Li2NpBr6", "space_group": "P-31c", "property": "effective masses", "method": {"name": "r²SCAN+rVV10 without spin–orbit coupling or phonons, as the bare bands' conductivity masses, averaged over each edge's carriers at 300 K", "program": "The DFT code and BoltzTraP2 26.3.1"}, "notes": ["A carrier's mass is the harmonic mean over directions.", "The distance to the next band is the least at one k-point, among the states within 0.1 eV of the edge.", "Spin–orbit coupling splits a degenerate valence top, and can make the holes' density-of-states mass lighter.", "The moments are held in their order, which a real crystal may have lost at 300 K. Another order, even of nearly the same energy, can halve or double a heavy mass.", "Values are capped at 50 mₑ. A heavier mass is only rough, and the interpolation's noise can make it far too light.", "In reality an actinide's 5f bands are much changed by spin–orbit coupling and by correlation, which are left out, so the figures for any edge that is made of them are only a rough guide.", "The remaining notes are on the crystal's structure and ground state.", "A partly filled 5f shell has several states in r²SCAN, and a calculation can end in one that is up to 0.1 eV per atom above the lowest, with another gap and another ranking of the magnetic orders.", "The ground state's moments on neptunium are the spins alone, without the orbital moments that spin–orbit coupling brings. The real moments on neptunium, and their order, may be quite different, or they may vanish.", "r²SCAN puts the filled 5f levels of neptunium too high and the empty ones too low, so the real gap may be much wider than r²SCAN's, as it was by 1.5 to 2 eV in our tests of three dioxides.", "With spin–orbit coupling a gap in r²SCAN+rVV10 is usually too narrow, so it needn't be nearer the real one than the gap without.", "r²SCAN+rVV10 can choose the wrong magnetic order, or give one to a crystal that really has none."], "caution": "Some of these results are doubtful; see the notes after them.", "structure": {"cell": {"a": 6.819, "c": 12.576}, "sites": [["Li", "2a", 0, 0, 0.25], ["Li", "2c", "1/3", "2/3", 0.25], ["Np", "2d", "2/3", "1/3", 0.25], ["Br", "12i", -0.0026, 0.3305, 0.627]], "relaxed_in": "r²SCAN+rVV10", "starting_structure": "a guess, made by putting other elements into another crystal's structure, and relaxing or resizing it with learned potentials"}, "values": {"electron_mass_mₑ": 34, "electron_masses_by_direction_mₑ": {"in the ab plane": 23, "along c": "over 50"}, "electron_density_of_states_mass_mₑ": 24, "effective_density_of_conduction_states_at_300_K_per_cm3": 2.9e+21, "distance_to_the_next_conduction_band_of_its_spin_eV": 0.0, "hole_mass_mₑ": 20, "hole_masses_by_direction_mₑ": {"in the ab plane": 14, "along c": "over 50"}, "hole_density_of_states_mass_mₑ": 13, "effective_density_of_valence_states_at_300_K_per_cm3": 1.2e+21, "distance_to_the_next_valence_band_of_its_spin_eV": 0.0}, "ground_state": {"method": "r²SCAN+rVV10", "program": "dft", "energy_above_hull_meV_per_atom": 0, "magnetic_order": "antiferromagnetic"}, "notes_on_the_results": {"notes": ["Electrons: 23.2 mₑ in the ab plane and over 570 along c, with a harmonic mean of 34.0. Their density-of-states mass, with all bands and valleys, is 23.7 mₑ. Two bands of one spin meet at the edge, to within 5 meV.", "Holes: 13.8 mₑ in the ab plane and over 690 along c, with a harmonic mean of 20.5. Their density-of-states mass, with all bands and valleys, is 13.0 mₑ. Two bands of one spin meet at the edge, to within 5 meV.", "The gap of these bands, 1.72 eV, is well under HSE06's, 3.16, so their edges may be other states than the real ones, or have other shapes.", "The magnetic cell is twice as large as the crystal's primitive cell. That folds the bands, so the next band can be the same one, brought from another wavevector."], "on_the_method": {"known_error": "We have no test on magnets or on bands as narrow as its electrons' and holes', whose masses depend strongly on the functional, and whose real carriers often hop as small polarons."}}, "run_times": {"this_property": ["r²SCAN+rVV10 single point with band energies, 7 runs (36 atoms, 48 k-points, spin-polarised): from 6.5 min (bands at 1 k-point) to 19 min (bands at 160 k-points) on 16 vCPUs (Intel Xeon), summing to 80 min.", "BoltzTraP2, band interpolation and Boltzmann transport (36 atoms, 28 bands, 27 irreducible k-points): 5 s on 4 vCPUs (AMD EPYC).", "Together these used 21 vCPU-hours."]}}